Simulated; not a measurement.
{"formula": "ScRuPdAl", "space_group": "Pmmm", "property": "Bader charges", "method": {"name": "r²SCAN, with Bader's analysis of the density", "program": "our DFT code", "known_error": "In our tests on over 100 crystals, our DFT code's and VASP's mean charges of an element differed by 0.01 e in the median, and by about 0.3 e at most, in perchlorates, where our DFT code's match a calculation with all the electrons."}, "notes": ["A Bader charge is not an oxidation state: in a salt it's usually smaller, and in an alloy it also counts how the atoms share the space.", "Our own script averages the atoms' charges, and gives any maximum of the density on a bond between two like atoms of a non-metal or metalloid to those atoms.", "Electrons between the atoms, as in an electride, count as an atom's unless the density has a maximum there."], "values": {"mean_charges_e": {"Sc": 1.55, "Ru": -1.59, "Pd": -1.48, "Al": 1.52}, "mean_basin_volumes_Å3": {"Sc": 9.4, "Ru": 22.0, "Pd": 21.1, "Al": 8.0}}, "structure": {"cell": {"a": 3.227, "b": 4.298, "c": 4.364}, "sites": [["Sc", "1a", 0, 0, 0], ["Ru", "1f", 0.5, 0.5, 0], ["Pd", "1d", 0.5, 0, 0.5], ["Al", "1g", 0, 0.5, 0.5]], "relaxed_in": "r²SCAN", "starting_structure": "a calculated one from the Alexandria database"}, "ground_state": {"method": "r²SCAN", "program": "our DFT code", "energy_above_hull_meV_per_atom": 35, "magnetic_order": "none"}, "notes_on_the_results": {"notes": ["The remaining notes are on the crystal's structure and ground state.", "The crystal lies 35 meV per atom above another structure of this formula, one from our own calculations in space group P4/nmm."]}, "run_times": {"this_property": ["Our DFT code, r²SCAN single point with Bader charges (4 atoms, 3,388 k-points): 37 s on 4 vCPUs (AMD EPYC)."]}}